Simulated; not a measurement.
{"defect": "P in place of Si", "place": "1.1 Å into the amorphous SiO₂ from interface 1, strained Si₀.₇₅Ge₀.₂₅(001) under SiO₂", "stack": "SiO₂ on strained Si₀.₇₅Ge₀.₂₅(001)", "series": ["an impurity on one Si site of amorphous SiO₂ (at atom Si131) in a stack of SiO₂ on strained Si₀.₇₅Ge₀.₂₅(001), by its element"], "model": "The clean cell has 208 atoms and is 10.9 × 10.9 Å in the plane. It repeats 18 Å of Si₀.₇₅Ge₀.₂₅ and 12 Å of amorphous SiO₂, with no vacuum. In the plane the Si₀.₇₅Ge₀.₂₅ has r²SCAN's lattice constant of Si (a = 5.444 Å). The alloy is ordered, but its atoms that bond to the film's anions are all Si, and so are those that bear H. Its band edges are those of a 16-atom cell of another order, which in r²SCAN lay within 0.06 eV (about 10% of the gap) of the mean of six random 64-atom ones. The film is one small, fully bonded network of about 2.2 g/cm³, which stands in for the glass. The channel's atoms with one, two and three bonds to O number 2, 5 and 2 at interface 1, and 2, 5 and 0 at interface 2. The cell has the bonds of a model of SiO₂ on Si(001). That is one of 48 networks that were annealed by switching bonds under a model of springs, with six H atoms on chosen sorts of site. The learned potential PET-MAD relaxed the lowest, and r²SCAN chose among eight for a low energy, a clean gap, a small field in the channel and a usual density. The cell was aged until 47 anneals and pushes with PET-MAD proposed nothing that r²SCAN put 0.01 eV lower. r²SCAN then relaxed its atoms and its period. A real interface has many local structures, and this is only one. The disorder of so small a cell leaves a built-in field of about 0.5 V/nm in the film, in HSE06, which shifts its levels with depth. The alloy's order has two planes of pure Si and two of half Ge in turn, which a trend with depth will follow. The three planes beside interface 2 have no Ge.", "method": "Plane-wave PAW DFT in our DFT code, with waves that fade out about a cutoff of 510 eV and end at 561, the one k-point (¼, ¼, ¼) and 0.01 eV of Gaussian smearing. The meta-GGA r²SCAN and the screened hybrid HSE06 each relaxed all the atoms, at a fixed lattice. The learned potential PET-MAD, which knows no charge, relaxed 46 starts near this site and proposed 14 forms. Rough neutral single points, and then the relaxed states' orbitals, suggested which charges could be stable with the Fermi level between about -1.6 and 2.5 eV on HSE06's scale below. No charge past ±4 was tried, nor past ±2 in a cell that differs from the clean one only by an O atom or an added H. r²SCAN relaxed the likeliest forms, and some that were built by rule, with the charge +1, 0 or −1. In each charge that it held, it also relaxed any new form among the lowest two that another learned potential found from those forms and 32 or more distortions. That search had two rounds, whose starts and forms are counted together, repeats included. The second had more and other distortions, and handed up to twice as many forms to r²SCAN. HSE06 relaxed the lowest of them and further starts, with the charge +1, 0 or −1. Each charge's lowest state was then solved again, in every functional, with a free spin and a search for lower electronic states. A charge counts only if it stays at the defect. Its periodic images are removed by this study's own solution of Komsa and Pasquarello's model, with a Gaussian charge and a fitted dipole between layers of calculated permittivity, lined up at the far atoms. As a check, HSE06 relaxed each state again in a cell of twice the area, without that search. A layer's band edges are calculated apart, in the same functional on a k-mesh, and lined up by the potential at its inner atoms. They are the bulk material's, and lack a thin layer's confinement, though a monolayer's are those of the lone sheet. A crystal's have r²SCAN's shift from spin–orbit coupling, which nothing else has, and a glass's lie in the tails of its bands. No energy has vibrations or temperature.", "known_errors": "Against 10 measured levels of dangling bonds at Si and SiC under SiO₂, HSE06 was 0.58 eV off on average (28% of the gap). That failed our check, as it did no better between like cases than predicting no change. On Si its +1/0 levels were on average 0.31 eV too low (28%), and its 0/−1 levels 0.13 eV too high (12%). On SiC those of a C adatom over a second-layer C, which may not be the measured centre, were 2.01 eV too high (62%). Against 46 measured levels of main-group defects in bulk crystals, placed in the middle of such stacks' channels, HSE06 gave a value for 43, and was 0.13 eV off on average (7% of the gap). That missed our marks, but beat predicting no change between like cases. Against 24 measured levels of transition metals placed likewise, HSE06 was 0.18 eV off on average (13% of the gap). That passed our check. Against 9 measured levels in insulators, which are less surely assigned, HSE06 gave a value for 7, and was 0.54 eV off on average (8% of the insulator's calculated gap), mostly too low. That missed our marks, but beat predicting no change between like cases. Against 36 measured valence offsets at insulators, HSE06 was 0.73 eV off on average (36% of their size), mostly too low. That missed our marks, but beat predicting no change between like cases. HSE06's isotropic hyperfine couplings were a median of 22% from 9 measured ones. That missed our marks, but beat predicting no change between like cases. A 4×4 k-mesh moved r²SCAN's formation energies of seven defects by up to 0.03 eV (about 1%) in a stack on Si that is 12 Å wide, and a Si vacancy's by 0.18 eV (about 5%) in one of 11 Å. The search for forms had one round unless the method says two, and it can miss a lower one, above all in a glass. After one round, a harder search put some charge over 0.1 eV lower in r²SCAN in 18 of 70 random defects, by 0.55 eV on average (19% of those formation energies) and up to 1.3. After two, a third round did so in 8 of 50 others, by 0.47 eV on average (23% of those formation energies) and up to 1.0. A state with fewer than two unpaired electrons had our DFT code's light search for lower electronic states, and its standard one lowered none of 180 such states. In 139 defects, VASP's r²SCAN levels on the same structures differed by 0.02 eV on average (0.8% of the first layer's HSE06 gap).", "notes": ["The defect may have further levels in its own layer's wider gap, since a charge whose orbital lies in the bands of Si₀.₇₅Ge₀.₂₅ can't be kept on it here.", "At a level outside the gap of Si₀.₇₅Ge₀.₂₅, one of the two charges would in time give its carrier to those bands. It stays at the defect here, since this thin cell's gap is wider or its own atoms hold it."], "conventions": "Edges, levels and orbitals count from each functional's own valence edge of Si₀.₇₅Ge₀.₂₅, where that layer comes nearest to the defect. A formation energy has the Fermi level there, and exchanges atoms with black P and Si. A solid element has its r²SCAN structure, a dense k-mesh, and no spin unless it's Cr, Mn, Fe, Co or Ni. Atoms keep their numbers in the clean stack. The near atoms' places count from the defect's centre, with z across the layers. Each is at its periodic image nearest that, so a bond may cross the cell's edge. An IAO charge is an atom's charge in our DFT code's intrinsic atomic orbitals. A distortion includes any shift of whole layers against each other, which so small a cell can exaggerate.", "the_site_in_the_clean_stack_in_HSE06": {"atoms": [{"atom": "Si131", "bonds_angstrom": ["O 1.610", "O 1.615", "O 1.623", "O 1.629"], "bond_angles_degrees": [106.8, 107.3, 109.0, 110.2, 111.5, 112.0], "iao_charge": 1.83}]}, "band_edges_eV": {"HSE06": {"Si₀.₇₅Ge₀.₂₅": {"valence": 0.0, "conduction": 0.91}, "amorphous SiO₂": {"valence": -3.82, "conduction": 3.66}}, "HISS": {"Si₀.₇₅Ge₀.₂₅": {"valence": 0.0, "conduction": 1.17}, "amorphous SiO₂": {"valence": -4.34, "conduction": 4.21}}, "TASK": {"Si₀.₇₅Ge₀.₂₅": {"valence": 0.0, "conduction": 0.84}, "amorphous SiO₂": {"valence": -3.63, "conduction": 4.86}}, "r²SCAN": {"Si₀.₇₅Ge₀.₂₅": {"valence": 0.0, "conduction": 0.57}, "amorphous SiO₂": {"valence": -3.21, "conduction": 3.15}}, "G₀W₀ from HSE06, in the bulk crystal, on HSE06's scale, with no like correction to the defect's levels": {"known_error": "G₀W₀'s edges aren't shown to be better than the hybrids'. It has no vertex terms or vibrations, its gap of Si is 1.41 eV, or 26% over the 1.12 measured at room temperature, and a start from r²SCAN made seven crystals' gaps 6 to 15% narrower.", "Si₀.₇₅Ge₀.₂₅": {"valence": -0.55, "conduction": 0.63}}}, "lowest held charges as the Fermi level rises through the gap of Si₀.₇₅Ge₀.₂₅": {"HSE06": ["+1"], "HISS": ["+1"], "TASK": ["+1", "−1"], "r²SCAN": ["+1"]}, "charge_transition_levels": [{"charges": "+1/0", "eV": {"HSE06": 1.74, "HISS": 2.09, "TASK": 1.56, "r²SCAN": 1.33}, "against Si₀.₇₅Ge₀.₂₅": {"over the conduction edge": ["HSE06", "HISS", "TASK", "r²SCAN"]}, "in_HSE06": {"both_charges_can_be_the_lowest": false, "mass_weighted_distortion_angstrom_root_u": 14.0, "note": "The two charges differ in their bonds, so the distortion and any relaxation energy include that rebonding, which may have a barrier.", "from the edges of Si₀.₇₅Ge₀.₂₅, eV": {"over_valence": 1.74, "under_conduction": -0.83}, "from the edges of amorphous SiO₂, eV": {"over_valence": 5.56, "under_conduction": 1.92}, "eV in a cell of twice the area": 1.69}}, {"charges": "+1/−1", "eV": {"HSE06": 0.92, "HISS": 1.23, "TASK": 0.69, "r²SCAN": 0.6}, "against Si₀.₇₅Ge₀.₂₅": {"over the conduction edge": ["HSE06", "HISS", "r²SCAN"], "in the gap": ["TASK"]}, "in_HSE06": {"both_charges_can_be_the_lowest": true, "mass_weighted_distortion_angstrom_root_u": 13.3, "note": "The two charges differ in their bonds, so the distortion and any relaxation energy include that rebonding, which may have a barrier.", "from the edges of Si₀.₇₅Ge₀.₂₅, eV": {"over_valence": 0.92, "under_conduction": -0.01}, "from the edges of amorphous SiO₂, eV": {"over_valence": 4.73, "under_conduction": 2.74}, "eV in a cell of twice the area": 0.94}}, {"charges": "0/−1", "eV": {"HSE06": 0.1, "HISS": 0.36, "TASK": -0.17, "r²SCAN": -0.12}, "against Si₀.₇₅Ge₀.₂₅": {"in the gap": ["HSE06", "HISS"], "under the valence edge": ["TASK", "r²SCAN"]}, "in_HSE06": {"both_charges_can_be_the_lowest": false, "mass_weighted_distortion_angstrom_root_u": 3.1, "note": "The two charges differ in their bonds, so the distortion and any relaxation energy include that rebonding, which may have a barrier.", "from the edges of Si₀.₇₅Ge₀.₂₅, eV": {"over_valence": 0.1, "under_conduction": 0.82}, "from the edges of amorphous SiO₂, eV": {"over_valence": 3.91, "under_conduction": 3.56}, "at the fixed atoms of charge 0": {"vertical_level_eV": 0.47, "relaxation_energy_eV": 0.37}, "eV in a cell of twice the area": 0.2}}], "U = E(q+1) + E(q−1) − 2E(q), in eV, by q": {"0": {"HSE06": -1.65, "HISS": -1.73, "TASK": -1.73, "r²SCAN": -1.45}}, "charge_states": [{"charge": "+1", "formation_energy_eV": {"HSE06": 2.94, "HISS": 2.88, "r²SCAN": 3.39}, "in_HSE06": {"net_spin_moment_mu_B": 0, "atoms": [{"atom": "P209", "bonds_angstrom": {"O190": 1.524, "O196": 1.532, "O204": 1.533, "O191": 1.537}, "bond_angles_degrees": [106.0, 107.6, 109.1, 110.5, 111.2, 112.2], "iao_charge": 2.23}], "new_bonds_angstrom": {"O190–P209": 1.52, "O191–P209": 1.54, "O196–P209": 1.53, "O204–P209": 1.53}, "largest_move_of_a_host_atom_angstrom": {"within 5 Å": 0.17, "beyond": 0.11}, "included_correction_for_periodic_images_eV": 0.08, "near_atoms_angstrom": {"P209": [0.01, -0.24, -0.02], "O196": [-0.59, 0.97, -0.73], "O204": [0.41, 0.2, 1.39], "O190": [1.29, -0.7, -0.7], "O191": [-0.97, -1.42, 0.04], "Si134": [0.32, 1.5, 2.43], "Si104": [-1.2, 1.83, -2.1], "Si99": [2.09, -1.37, -2.06], "Si125": [-2.63, -1.87, 0.26], "O179": [-1.26, 1.74, 2.65], "O192": [0.99, 2.82, 1.79], "O201": [-2.77, -1.59, 1.86], "O144": [-2.22, 2.95, -1.47], "Si96": [-2.35, 0.27, -3.34], "Ge103": [-3.69, -0.73, -1.63], "Ge91": [0.47, -2.53, -3.34], "O208": [3.28, -2.31, -1.45]}}, "change of HSE06's formation energy in a cell of twice the area, eV": 0.01, "higher_forms_without_the_electronic_search": {"r²SCAN": [{"eV_higher": 0.68, "net_spin_moment_mu_B": 0, "new_bonds_angstrom": {"Si89–O196": 1.64, "Si104–O190": 1.68, "O190–P209": 1.59, "O191–P209": 1.58, "O204–P209": 1.58}, "broken_bonds_angstrom": {"Si89–Si104": 2.97, "Si99–O190": 3.81}}, {"eV_higher": 1.11, "net_spin_moment_mu_B": 0, "new_bonds_angstrom": {"Si92–O190": 1.68, "Si99–P209": 2.46, "O191–P209": 1.56, "O196–P209": 1.57, "O204–P209": 1.57}, "broken_bonds_angstrom": {"Si92–Si99": 3.03}}, {"eV_higher": 1.6, "net_spin_moment_mu_B": 0, "new_bonds_angstrom": {"Si96–O196": 1.63, "Si104–O191": 1.65, "O190–P209": 1.61, "O191–P209": 1.64, "O204–P209": 1.61}, "broken_bonds_angstrom": {"Si96–Si104": 3.08, "Si125–O191": 4.48}}]}}, {"charge": "0", "formation_energy_eV": {"HSE06": 4.68, "HISS": 4.97, "r²SCAN": 4.71}, "in_HSE06": {"net_spin_moment_mu_B": 1, "atoms": [{"atom": "P209", "bonds_angstrom": {"O190": 1.609, "O204": 1.609, "O196": 1.626}, "bond_angles_degrees": [95.8, 100.6, 101.6], "iao_charge": 1.33}, {"atom": "Ge91", "bonds_angstrom": {"Si81": 2.37, "Si88": 2.376, "Si99": 2.378}, "bond_angles_degrees": [104.4, 110.1, 113.0], "iao_charge": -0.17, "iao_charge_in_the_clean_stack": -0.21}, {"atom": "Si102", "bonds_angstrom": {"H109": 1.489, "O191": 1.674, "Si97": 2.374, "Si94": 2.402}, "bond_angles_degrees": [92.5, 95.2, 101.5, 105.9, 124.6, 125.4], "iao_charge": 0.51, "iao_charge_in_the_clean_stack": 0.02}], "new_bonds_angstrom": {"Si102–O191": 1.67, "O190–P209": 1.61, "O196–P209": 1.63, "O204–P209": 1.61}, "broken_bonds_angstrom": {"Ge91–Si102": 3.1}, "largest_move_of_a_host_atom_angstrom": {"within 5 Å": 1.63, "beyond": 1.65}, "hirshfeld_spins": {"Ge91": 0.42, "Si102": 0.07}, "hyperfine_couplings_MHz": [{"atom": "Ge91", "isotope": "Ge-73", "isotropic": -88.8, "principal_values": [-136.7, -65.2, -64.7]}, {"atom": "Si92", "isotope": "Si-29", "isotropic": -33.3, "principal_values": [-44.4, -28.3, -27.2]}, {"atom": "Si102", "isotope": "Si-29", "isotropic": 26.4, "principal_values": [20.9, 28.5, 29.7]}, {"atom": "Si99", "isotope": "Si-29", "isotropic": 14.6, "principal_values": [3.6, 19.2, 20.9]}], "localised_orbitals": [{"eV": 0.5, "spin": "down", "filling": 0.0, "share_on_the_near_atoms": 0.45, "largest_shares": {"Ge91": 0.35, "Si102": 0.06, "Si99": 0.05}}], "included_correction_for_periodic_images_eV": 0.0, "near_atoms_angstrom": {"P209": [0.0, 0.0, 0.0], "O190": [1.34, -0.4, -0.8], "O204": [0.75, 0.53, 1.32], "O196": [-0.4, 1.41, -0.7], "Si134": [0.5, 1.62, 2.49], "Si104": [-1.19, 1.99, -2.04], "Si99": [2.01, -1.21, -2.05], "O191": [-1.12, -2.96, -0.6], "O179": [-1.11, 1.75, 2.69], "Si125": [-2.49, -2.35, 0.06], "O201": [-2.43, -2.0, 1.68], "O192": [1.11, 3.06, 2.1], "Ge103": [-3.51, -0.79, -1.57], "Si96": [-2.29, 0.36, -3.28], "O144": [-2.31, 3.07, -1.51], "O208": [3.2, -2.18, -1.49], "Ge91": [0.43, -2.42, -3.34], "Si102": [-0.96, -4.42, -1.41], "Si88": [-0.97, -1.02, -4.65], "Si97": [1.03, 5.18, -1.5], "H109": [-1.6, -5.36, -0.46], "Si81": [1.75, -3.8, -4.75], "Si94": [-2.27, -5.11, -3.31]}}, "change of HSE06's formation energy in a cell of twice the area, eV": -0.05, "higher_forms_without_the_electronic_search": {"HSE06": [{"eV_higher": 0.13, "net_spin_moment_mu_B": 1, "new_bonds_angstrom": {"Si96–O196": 1.63, "Si104–O191": 1.64, "O190–P209": 1.61, "O191–P209": 1.64, "O204–P209": 1.61}, "broken_bonds_angstrom": {"Si96–Si104": 3.09, "Si125–O191": 4.54}}], "r²SCAN": [{"eV_higher": 0.16, "net_spin_moment_mu_B": 1, "new_bonds_angstrom": {"Si96–O196": 1.64, "Si104–O191": 1.65, "O190–P209": 1.62, "O191–P209": 1.64, "O204–P209": 1.62}, "broken_bonds_angstrom": {"Si96–Si104": 3.08, "Si125–O191": 4.55}}, {"eV_higher": 0.26, "net_spin_moment_mu_B": 1, "new_bonds_angstrom": {"Ge103–O191": 1.81, "Si125–O196": 1.64, "O190–P209": 1.64, "O196–P209": 1.63, "O204–P209": 1.62}, "broken_bonds_angstrom": {"Ge103–Si125": 3.28, "Si104–O196": 4.71}}]}}, {"charge": "−1", "formation_energy_eV": {"HSE06": 4.78, "HISS": 5.34, "r²SCAN": 4.6}, "in_HSE06": {"net_spin_moment_mu_B": 0, "atoms": [{"atom": "P209", "bonds_angstrom": {"O190": 1.602, "O204": 1.622, "O196": 1.628}, "bond_angles_degrees": [95.9, 100.0, 102.0], "iao_charge": 1.32}], "new_bonds_angstrom": {"Si102–O191": 1.71, "O190–P209": 1.6, "O196–P209": 1.63, "O204–P209": 1.62}, "largest_move_of_a_host_atom_angstrom": {"within 5 Å": 1.55, "beyond": 1.43}, "included_correction_for_periodic_images_eV": 0.03, "near_atoms_angstrom": {"P209": [0.02, 0.01, -0.02], "O204": [0.78, 0.56, 1.31], "O190": [1.36, -0.4, -0.81], "O196": [-0.36, 1.43, -0.73], "Si134": [0.49, 1.65, 2.46], "Si104": [-1.17, 1.99, -2.05], "Si99": [1.98, -1.24, -2.09], "O191": [-1.1, -2.9, -0.54], "O179": [-1.12, 1.76, 2.66], "Si125": [-2.48, -2.33, 0.08], "O201": [-2.44, -1.96, 1.7], "O192": [1.08, 3.1, 2.08], "Ge103": [-3.5, -0.79, -1.58], "Si96": [-2.27, 0.35, -3.28], "Ge91": [0.3, -2.56, -3.16], "O144": [-2.3, 3.06, -1.51], "O208": [3.2, -2.18, -1.51]}}, "change of HSE06's formation energy in a cell of twice the area, eV": 0.06, "higher_forms_without_the_electronic_search": {"r²SCAN": [{"eV_higher": 0.86, "net_spin_moment_mu_B": 0, "new_bonds_angstrom": {"O190–P209": 1.61, "O196–P209": 1.64, "O204–P209": 1.63}}, {"eV_higher": 1.02, "net_spin_moment_mu_B": 0, "new_bonds_angstrom": {"Si96–O196": 1.65, "Si104–O191": 1.65, "O190–P209": 1.63, "O191–P209": 1.65, "O204–P209": 1.63}, "broken_bonds_angstrom": {"Si96–Si104": 3.11, "Ge103–Si125": 2.88, "Si125–O191": 4.72}}, {"eV_higher": 1.1, "net_spin_moment_mu_B": 0, "new_bonds_angstrom": {"O190–P209": 1.63, "O191–P209": 1.64, "O204–P209": 1.61}}]}}], "to_add_to_HSE06's_formation_energies_eV": {"with Si from amorphous SiO₂ that is in equilibrium with the element O": -8.58}, "agreement_of_the_functionals": {"formation_energies_of_one_sign": "3 of 3"}, "run_times": ["r²SCAN relaxation in our DFT code (208 atoms): 37 s on 16 vCPUs (AMD EPYC).", "search of the defect's forms with the learned potential PET-MAD, 2 runs (208 atoms): 167 to 212 s each on 16 vCPUs (AMD EPYC, Intel Xeon).", "r²SCAN single point with a search for lower states in our DFT code (208 atoms): 97 s on 16 vCPUs (AMD EPYC).", "r²SCAN rough single points on the proposed forms in our DFT code, 4 runs (208 atoms): 76 to 108 s each on 16 vCPUs (AMD EPYC 9755, Intel Xeon, Intel Xeon 6975P-C).", "r²SCAN relaxation in our DFT code, 21 runs (208 atoms): 11 to 29 s each on one H100.", "relaxations with a learned potential, and not DFT, 6 runs (208 atoms): 5 to 10 s each on one shared H100.", "r²SCAN single point with a search for lower states in our DFT code, 5 runs (208 atoms): 11 to 13 s each on one H100.", "HSE06 relaxation in our DFT code (208 atoms): 221 s on 16 vCPUs (AMD EPYC).", "HSE06 single point with a search for lower states in our DFT code, 5 runs (208 atoms): 29 to 34 s each on one H100.", "HSE06 relaxation in our DFT code, 7 runs (208 to 416 atoms): 15 to 71 s each on one H100.", "HISS single point with a search for lower states in our DFT code, 3 runs (208 atoms): 44 to 47 s each on one H100.", "HISS single point with a search for lower states in our DFT code (208 atoms): 58 s on one H200.", "TASK single point with a search for lower states in our DFT code, 3 runs (208 atoms): 11 to 14 s each on one H100.", "TASK single point with a search for lower states in our DFT code (208 atoms): 91 s on 16 vCPUs (AMD EPYC).", "HSE06 relaxation in our DFT code (416 atoms): 40 s on one H200."]}